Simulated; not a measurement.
{"formula": "RbHg2AuCl8", "space_group": "P-1", "property": "Bader charges", "method": {"name": "r²SCAN+rVV10, with Bader's analysis of the density", "program": "our DFT code", "known_error": "In our tests on over 100 crystals, our DFT code's and VASP's mean charges of an element differed by 0.01 e in the median, and by about 0.3 e at most, in perchlorates, where our DFT code's match a calculation with all the electrons."}, "notes": ["Sites are numbered by element in the order of the structure's list, and are given only where an element's atoms differ by 0.05 e or more.", "A Bader charge is not an oxidation state: in a salt it's usually smaller, and in an alloy it also counts how the atoms share the space.", "Our own script averages the atoms' charges, and gives any maximum of the density on a bond between two like atoms of a non-metal or metalloid to those atoms.", "The values leave out spin–orbit coupling.", "The remaining notes are on the crystal's structure and ground state.", "In our tests on compounds of Rh, Ir, Pd, Pt or Au with oxygen or a halogen, the gap in r²SCAN+rVV10 was typically 30 to 50% narrower than HSE06's, which may itself be too wide."], "values": {"mean_charges_e": {"Rb": 0.88, "Hg": 0.88, "Au": 0.87, "Cl": -0.44}, "charges_of_unlike_sites_e": {"Cl1": -0.41, "Cl2": -0.41, "Cl3": -0.44, "Cl4": -0.49}, "mean_basin_volumes_Å3": {"Rb": 28.8, "Hg": 24.5, "Au": 19.0, "Cl": 30.6}}, "structure": {"cell": {"a": 6.462, "b": 6.827, "c": 8.661, "alpha": 82.06, "beta": 82.91, "gamma": 70.1}, "sites": [["Rb", "1a", 0, 0, 0], ["Hg", "2i", 0.4737, 0.4939, 0.7283], ["Au", "1b", 0, 0, 0.5], ["Cl", "2i", 0.0313, 0.7449, 0.3408], ["Cl", "2i", -0.0251, 0.7635, 0.7141], ["Cl", "2i", 0.48, 0.2501, 0.4668], ["Cl", "2i", 0.4244, 0.2741, 0.9495]], "relaxed_in": "r²SCAN+rVV10", "starting_structure": "a calculated one from the Alexandria database"}, "ground_state": {"method": "r²SCAN+rVV10", "program": "our DFT code", "energy_above_hull_meV_per_atom": 52, "magnetic_order": "none"}, "notes_on_the_results": {"notes": ["The basins leave out 4% of the cell, where the density is under 0.001 electrons per bohr³."]}, "run_times": {"this_property": ["Our DFT code, r²SCAN+rVV10 single point with Bader charges (12 atoms, 120 k-points): 26 s on 16 vCPUs (Intel Xeon)."]}}